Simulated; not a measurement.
{"formula": "KPbCuBr5", "space_group": "C2/c", "property": "orbital make-up of the electronic states", "method": {"name": "r²SCAN+U+rVV10 (U = 3 eV on Cu), with Löwdin's projections of the states", "program": "our DFT code", "known_error": "In our tests on eleven compounds of Cr to Ni, VASP's U, which acts on other orbitals than our DFT code's, gave the d states 1 to 9 points more of the valence edge, in one made the lowest empty state another band's, and moved the d states' centre up by up to 0.4 eV and the anion's p down by up to 0.6 in the five where those were compared, while another choice of orbitals often changes a share by 10 to 60% of itself."}, "notes": ["Our DFT code projects the states on free atoms' orbitals, made orthogonal by Löwdin's method, and our own script averages over energy, so counts and shares are approximate.", "A shell's centre is the mean energy of the middle 80% of its filled states, over all its element's atoms, and its marks are the means around their 10% and 90% points. Its count includes its share of the bonds, so a formally empty shell has one too.", "Energies are from the valence-band top, and states are counted down to −12 eV, or −17 for K 3p, Pb 6s, Pb 6p and Br 4p. A shell may have gaps between its marks, so its centre is a mean and needn't be a level. Weight in a distant band can pull a mark far out, and the centre too.", "The U lowers the filled states of the shell that it acts on and raises the empty ones, so these figures depend on its size.", "The shares of the highest filled and the lowest empty state are means over any states that are degenerate with them. Those within 0.3 eV can differ, since a flatter band nearby can outweigh that state.", "The rest of the states lies in shells that aren't named, such as most elements' outer s, or in no orbital, as between the atoms. Most metals' empty p shells aren't projected on, so their neighbours' counts and shares take in part of that weight.", "These states are calculated without spin–orbit coupling, which would split Br 4p and Pb 6p.", "The remaining notes are on the crystal's structure and ground state.", "In our tests on five chlorides and bromides, the gap in r²SCAN with a U was up to 1.5 eV too narrow.", "r²SCAN+U+rVV10 can choose the wrong magnetic order, or give one to a crystal that really has none.", "Where Cu is beyond divalent, the gap and the moments can be false: r²SCAN with a U gave both to LaCuO₃, whose films are paramagnetic metals (Wang et al., arXiv:2504.07369, 2025)."], "caution": "The crystal's structure or ground state is in some doubt; see the notes after the results.", "structure": {"cell": {"a": 8.818, "b": 13.031, "c": 10.365, "beta": 113.69}, "sites": [["K", "4e", 0, 0.3468, 0.25], ["Pb", "4a", 0, 0, 0], ["Cu", "4e", 0, 0.6758, 0.25], ["Br", "4e", 0, 0.1018, 0.25], ["Br", "8f", 0.1011, 0.2142, 0.6171], ["Br", "8f", 0.1478, 0.4413, 0.9369]], "relaxed_in": "r²SCAN+U+rVV10 (U = 3 eV on Cu)", "starting_structure": "a calculated one from the Alexandria database"}, "values": {"filled_shells": {"K 3p": {"electrons_per_atom": 6.0, "centre_eV": -12.6, "lower_mark_eV": -12.7, "upper_mark_eV": -12.5}, "Pb 6s": {"electrons_per_atom": 1.9, "centre_eV": -6.58, "lower_mark_eV": -8.2, "upper_mark_eV": -0.7}, "Pb 6p": {"electrons_per_atom": 1.4, "centre_eV": null, "lower_mark_eV": null, "upper_mark_eV": -1.6}, "Cu 3d": {"electrons_per_atom": 9.5, "centre_eV": -3.5, "lower_mark_eV": -4.5, "upper_mark_eV": -1.5}, "Br 4p": {"electrons_per_atom": 5.5, "centre_eV": -1.85, "lower_mark_eV": -3.7, "upper_mark_eV": -0.8}}, "shares_within_0.3_eV_of_the_valence_band_top_percent": {"Br 4p": 77, "Pb 6s": 15, "Cu 3d": 6, "Pb 6p": 1, "the rest": 1}, "shares_within_0.3_eV_of_the_conduction_band_bottom_percent": {"Br 4p": 51, "Cu 3d": 42, "Pb 6s": 3, "Pb 6p": 1, "the rest": 2}, "shares_of_the_highest_filled_state_percent": {"Br 4p": 79, "Pb 6s": 18, "Cu 3d": 2, "the rest": 1}, "shares_of_the_lowest_empty_state_percent": {"Br 4p": 48, "Cu 3d": 45, "Pb 6s": 2, "Pb 6p": 2, "the rest": 3}}, "ground_state": {"method": "r²SCAN+U+rVV10", "program": "our DFT code", "energy_above_hull_meV_per_atom": 86, "magnetic_order": "antiferromagnetic"}, "notes_on_the_results": {"notes": ["Part of Pb 6p lies far down, among the s bands, which pull its lower mark down to −14.2 eV, and can pull its centre too, which comes out at −4.11 eV, so neither is given as a value.", "The highest energy at which K 3p holds most of the states is −12.52 eV, and the next band begins 4.90 eV above that.", "The remaining notes are on the crystal's structure and ground state.", "The electrons with a U may settle in several states, and this is the lowest that a search found in this cell."]}, "run_times": {"this_property": ["Our DFT code, r²SCAN+U+rVV10 single point with density of states (16 atoms, 75 k-points, 384-point k-mesh for the density of states, spin-polarised): 6.0 min on 16 vCPUs (Intel Xeon)."]}}